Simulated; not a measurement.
{"formula": "Ag2SnBi", "space_group": "P4/mmm", "property": "electric field gradients and quadrupole couplings", "method": {"name": "r²SCAN", "program": "dft", "known_error": "In our tests on 74 crystals, 83 quadrupole couplings of various elements lay typically 10% from the measured ones, and within 25% four times in five, though small ones can be far off."}, "notes": ["The gradients are for atoms at rest. Vzz is the tensor's principal value of largest size. A coupling is the size of eQVzz/h, for the isotope's tabulated quadrupole moment Q (Stone, IAEA, INDC(NDS)-0833, 2021, and for Bi arXiv:2503.19488). The gradients are calculated with harder PAW data than usual, which can change the gradients at elements other than Bi by about a tenth.", "Spin–orbit coupling is left out, which can move the gradients at and beside Sn and Bi. In our tests it moved some heavy elements' by next to nothing, and Bi's in Bi₂Se₃ by over half.", "The remaining notes are on the crystal's structure and ground state.", "r²SCAN puts grey tin, the reference for Sn, about 0.1 eV per atom too far below white tin, the metal (against the real difference in Mehl et al., arXiv:2010.07168). So a metal's formation energy can be about 0.1 eV too high for each Sn atom, as our fit to measured intermetallics also finds, with a wide scatter. That changes its energy above the hull only where elemental Sn is a competing phase."], "caution": "Some of these results are doubtful; see the notes after them.", "values": {"sites": {"Ag": {"Vzz_1e21_V_per_m2": -2.32, "asymmetry": 0.0}, "Sn": {"Vzz_1e21_V_per_m2": -2.11, "asymmetry": 0.0}, "Bi": {"Vzz_1e21_V_per_m2": 4.34, "asymmetry": 0.0, "Vzz_axis": "along c (towards a neighbouring Sn)", "isotope": "209Bi", "quadrupole_coupling_size_MHz": 44.3, "highest_NQR_line_MHz": 7.39}}}, "structure": {"cell": {"a": 3.788, "c": 6.498}, "sites": [["Ag", "2g", 0, 0, 0.2263], ["Sn", "1c", 0.5, 0.5, 0], ["Bi", "1d", 0.5, 0.5, 0.5]], "relaxed_in": "r²SCAN", "starting_structure": "a calculated one from the Alexandria database"}, "ground_state": {"method": "r²SCAN", "program": "dft", "energy_above_hull_meV_per_atom": 195, "magnetic_order": "none"}, "notes_on_the_results": {"notes": ["By Löwdin's projections, Bi's p orbital along the axis of Vzz holds 1.05 electrons, and the two across it 1.17 each on average. These counts move charge from anions to cations, so they compare only between sites with like neighbours, and to about 0.03 electron. In our tests an imbalance of under 0.2 electron followed the gradient poorly.", "At Ag and Sn, a coarser mesh of k-points may change the gradient by up to a quarter, or by 0.04 × 10²¹ V/m² where it is small."]}, "run_times": {"this_property": ["r²SCAN single point with electric field gradients (4 atoms, 10,584 k-points, 800 eV cutoff): 30 s on 16 vCPUs (Intel Xeon).", "r²SCAN single point with electric field gradients (4 atoms, 4,050 k-points, 800 eV cutoff): 69 s on 4 vCPUs (Intel Xeon).", "r²SCAN single point (4 atoms, 2,250 k-points): 18 s on 4 vCPUs (Intel Xeon).", "Together these used 14 vCPU-minutes."]}}